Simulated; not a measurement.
{"formula": "Gd2Ti4O11", "space_group": "C2/c", "property": "infrared spectrum", "method": {"name": "r²SCAN, from the harmonic vibrations at Γ and the Born charges, with those charges from Berry phases, and with the electronic permittivity in HSE06", "program": "dft", "known_error": "In our tests of r²SCAN on 200 measured infrared and Raman lines of 41 crystals, half of the frequencies were within 1.6% and nine in ten within 7%, soft ones worst, but no intensity was compared with a measurement; none of those tests was on a magnet."}, "notes": ["By symmetry, the optical modes are 25Ag + 26Bg, seen in Raman spectra alone; and 24Au + 24Bu, seen in infrared spectra alone.", "Only a few kinds of bond are examined in naming a mode's motion, so it may also stretch others.", "The lines are at their harmonic, transverse frequencies. Stability away from Γ wasn't calculated. Intensities are areas, averaged over directions and for a mole of the formula as it's written. A relative one has the largest as 100, and is null where symmetry forbids the line. Brackets give the direction of the field that is absorbed. Only the main shares of the kinetic energy are given.", "The remaining notes are on the crystal's structure and ground state.", "In a wide-gap oxide of Ti, V, Nb, Ta, Mo or W, the gap in r²SCAN is typically 0 to 15% below the measured edge of absorption, by our tests.", "r²SCAN can choose the wrong magnetic order, or give one to a crystal that really has none."], "caution": "Some of these results are doubtful; see the notes after them.", "structure": {"cell": {"a": 13.386, "b": 5.061, "c": 12.589, "beta": 108.85}, "sites": [["Gd", "8f", 0.1976, 0.0071, 0.0939], ["Ti", "8f", 0.0306, 0.4474, 0.9027], ["Ti", "8f", 0.1123, 0.0592, 0.3096], ["O", "4e", 0, 0.3472, 0.25], ["O", "8f", 0.0462, 0.1395, 0.6671], ["O", "8f", 0.0688, 0.347, 0.0564], ["O", "8f", 0.1401, 0.2748, 0.4416], ["O", "8f", 0.1607, 0.2325, 0.9025], ["O", "8f", 0.2212, 0.1764, 0.2757]], "relaxed_in": "r²SCAN", "starting_structure": "a guess, made by putting other elements into another crystal's structure, and relaxing or resizing it with learned potentials"}, "values": {"infrared_active_lines": 48, "strongest_line_cm-1": 250, "its_intensity_km_per_mol": 2226, "total_intensity_km_per_mol": 22790, "highest_polar_longitudinal_frequency_cm-1": 855, "lines": [{"frequency_cm-1": 76, "symmetry": "Bu (⊥ b)", "relative_intensity": 0, "raman_active": false, "kinetic_energy": "Gd 69%, Ti 16%"}, {"frequency_cm-1": 80, "symmetry": "Au (∥ b)", "relative_intensity": 0, "raman_active": false, "kinetic_energy": "Gd 85%"}, {"frequency_cm-1": 85, "symmetry": "Ag", "relative_intensity": null, "raman_active": true, "kinetic_energy": "Gd 67%, Ti 18%"}, {"frequency_cm-1": 87, "symmetry": "Bg", "relative_intensity": null, "raman_active": true, "kinetic_energy": "Gd 75%, Ti 17%"}, {"frequency_cm-1": 99, "symmetry": "Ag", "relative_intensity": null, "raman_active": true, "kinetic_energy": "Gd 72%, Ti 18%"}, {"frequency_cm-1": 100, "symmetry": "Bg", "relative_intensity": null, "raman_active": true, "kinetic_energy": "Gd 88%"}, {"frequency_cm-1": 115, "symmetry": "Ag", "relative_intensity": null, "raman_active": true, "kinetic_energy": "Gd 84%"}, {"frequency_cm-1": 125, "symmetry": "Bg", "relative_intensity": null, "raman_active": true, "kinetic_energy": "Gd 94%"}, {"frequency_cm-1": 127, "symmetry": "Au (∥ b)", "relative_intensity": 2, "raman_active": false, "kinetic_energy": "Gd 46%, Ti 30%, O 23%"}, {"frequency_cm-1": 129, "symmetry": "Bu (⊥ b)", "relative_intensity": 2, "raman_active": false, "kinetic_energy": "Gd 44%, Ti 34%, O 22%"}, {"frequency_cm-1": 130, "symmetry": "Bu (⊥ b)", "relative_intensity": 30, "raman_active": false, "kinetic_energy": "Gd 45%, O 42%"}, {"frequency_cm-1": 133, "symmetry": "Ag", "relative_intensity": null, "raman_active": true, "kinetic_energy": "Ti 52%, Gd 32%, O 17%"}, {"frequency_cm-1": 143, "symmetry": "Au (∥ b)", "relative_intensity": 0, "raman_active": false, "kinetic_energy": "Gd 59%, Ti 26%, O 15%"}, {"frequency_cm-1": 145, "symmetry": "Bg", "relative_intensity": null, "raman_active": true, "kinetic_energy": "Ti 69%, O 29%"}, {"frequency_cm-1": 151, "symmetry": "Au (∥ b)", "relative_intensity": 11, "raman_active": false, "kinetic_energy": "O 40%, Gd 39%, Ti 21%"}, {"frequency_cm-1": 163, "symmetry": "Bg", "relative_intensity": null, "raman_active": true, "kinetic_energy": "O 54%, Ti 29%, Gd 17%"}, {"frequency_cm-1": 165, "symmetry": "Bu (⊥ b)", "relative_intensity": 27, "raman_active": false, "kinetic_energy": "O 66%, Ti 29%"}, {"frequency_cm-1": 174, "symmetry": "Ag", "relative_intensity": null, "raman_active": true, "kinetic_energy": "Ti 67%, O 19%"}, {"frequency_cm-1": 180, "symmetry": "Ag", "relative_intensity": null, "raman_active": true, "kinetic_energy": "O 90%"}, {"frequency_cm-1": 184, "symmetry": "Bg", "relative_intensity": null, "raman_active": true, "kinetic_energy": "O 63%, Ti 34%"}, {"frequency_cm-1": 186, "symmetry": "Au (∥ b)", "relative_intensity": 6, "raman_active": false, "kinetic_energy": "O 52%, Ti 45%"}, {"frequency_cm-1": 187, "symmetry": "Bg", "relative_intensity": null, "raman_active": true, "kinetic_energy": "O 51%, Ti 45%"}, {"frequency_cm-1": 188, "symmetry": "Bu (⊥ b)", "relative_intensity": 0, "raman_active": false, "kinetic_energy": "O 48%, Ti 40%"}, {"frequency_cm-1": 199, "symmetry": "Au (∥ b)", "relative_intensity": 0, "raman_active": false, "kinetic_energy": "O 77%, Ti 21%"}, {"frequency_cm-1": 202, "symmetry": "Ag", "relative_intensity": null, "raman_active": true, "kinetic_energy": "O 83%"}, {"frequency_cm-1": 214, "symmetry": "Bu (⊥ b)", "relative_intensity": 0, "raman_active": false, "kinetic_energy": "Ti 57%, O 41%"}, {"frequency_cm-1": 214, "symmetry": "Au (∥ b)", "relative_intensity": 3, "raman_active": false, "kinetic_energy": "O 60%, Ti 34%"}, {"frequency_cm-1": 219, "symmetry": "Bg", "relative_intensity": null, "raman_active": true, "kinetic_energy": "O 62%, Ti 37%"}, {"frequency_cm-1": 224, "symmetry": "Ag", "relative_intensity": null, "raman_active": true, "kinetic_energy": "Ti 45%, O 37%, Gd 19%"}, {"frequency_cm-1": 236, "symmetry": "Bu (⊥ b)", "relative_intensity": 82, "raman_active": false, "kinetic_energy": "Ti 48%, O 38%"}, {"frequency_cm-1": 238, "symmetry": "Au (∥ b)", "relative_intensity": 4, "raman_active": false, "kinetic_energy": "O 52%, Ti 46%"}, {"frequency_cm-1": 241, "symmetry": "Bg", "relative_intensity": null, "raman_active": true, "kinetic_energy": "O 58%, Ti 39%"}, {"frequency_cm-1": 247, "symmetry": "Ag", "relative_intensity": null, "raman_active": true, "kinetic_energy": "O 78%, Ti 21%"}, {"frequency_cm-1": 250, "symmetry": "Au (∥ b)", "relative_intensity": 100, "raman_active": false, "kinetic_energy": "O 74%, Ti 25%"}, {"frequency_cm-1": 259, "symmetry": "Bu (⊥ b)", "relative_intensity": 9, "raman_active": false, "kinetic_energy": "O 64%, Ti 28%"}, {"frequency_cm-1": 278, "symmetry": "Bg", "relative_intensity": null, "raman_active": true, "kinetic_energy": "O 61%, Ti 34%"}, {"frequency_cm-1": 281, "symmetry": "Ag", "relative_intensity": null, "raman_active": true, "kinetic_energy": "O 90%"}, {"frequency_cm-1": 294, "symmetry": "Bu (⊥ b)", "relative_intensity": 6, "raman_active": false, "kinetic_energy": "O 61%, Ti 36%"}, {"frequency_cm-1": 302, "symmetry": "Bu (⊥ b)", "relative_intensity": 15, "raman_active": false, "kinetic_energy": "O 87%"}, {"frequency_cm-1": 303, "symmetry": "Au (∥ b)", "relative_intensity": 18, "raman_active": false, "kinetic_energy": "O 61%, Ti 35%"}, {"frequency_cm-1": 308, "symmetry": "Bg", "relative_intensity": null, "raman_active": true, "kinetic_energy": "O 63%, Ti 35%"}, {"frequency_cm-1": 311, "symmetry": "Ag", "relative_intensity": null, "raman_active": true, "kinetic_energy": "O 67%, Ti 31%", "motion": "stretches Ti–O"}, {"frequency_cm-1": 318, "symmetry": "Bg", "relative_intensity": null, "raman_active": true, "kinetic_energy": "O 79%, Ti 19%"}, {"frequency_cm-1": 328, "symmetry": "Au (∥ b)", "relative_intensity": 25, "raman_active": false, "kinetic_energy": "O 61%, Ti 38%"}, {"frequency_cm-1": 332, "symmetry": "Bu (⊥ b)", "relative_intensity": 17, "raman_active": false, "kinetic_energy": "O 88%"}, {"frequency_cm-1": 335, "symmetry": "Au (∥ b)", "relative_intensity": 3, "raman_active": false, "kinetic_energy": "O 83%"}, {"frequency_cm-1": 336, "symmetry": "Bu (⊥ b)", "relative_intensity": 36, "raman_active": false, "kinetic_energy": "O 79%, Ti 20%"}, {"frequency_cm-1": 342, "symmetry": "Ag", "relative_intensity": null, "raman_active": true, "kinetic_energy": "O 73%, Ti 25%"}, {"frequency_cm-1": 345, "symmetry": "Bg", "relative_intensity": null, "raman_active": true, "kinetic_energy": "O 81%, Ti 18%"}, {"frequency_cm-1": 352, "symmetry": "Bu (⊥ b)", "relative_intensity": 75, "raman_active": false, "kinetic_energy": "O 84%, Ti 16%"}, {"frequency_cm-1": 362, "symmetry": "Bg", "relative_intensity": null, "raman_active": true, "kinetic_energy": "O 82%, Ti 17%"}, {"frequency_cm-1": 369, "symmetry": "Ag", "relative_intensity": null, "raman_active": true, "kinetic_energy": "O 58%, Ti 41%"}, {"frequency_cm-1": 370, "symmetry": "Au (∥ b)", "relative_intensity": 28, "raman_active": false, "kinetic_energy": "O 78%, Ti 22%"}, {"frequency_cm-1": 380, "symmetry": "Bu (⊥ b)", "relative_intensity": 44, "raman_active": false, "kinetic_energy": "O 59%, Ti 41%"}, {"frequency_cm-1": 382, "symmetry": "Bg", "relative_intensity": null, "raman_active": true, "kinetic_energy": "O 58%, Ti 41%"}, {"frequency_cm-1": 385, "symmetry": "Ag", "relative_intensity": null, "raman_active": true, "kinetic_energy": "O 67%, Ti 32%"}, {"frequency_cm-1": 392, "symmetry": "Au (∥ b)", "relative_intensity": 29, "raman_active": false, "kinetic_energy": "O 70%, Ti 30%"}, {"frequency_cm-1": 408, "symmetry": "Bu (⊥ b)", "relative_intensity": 4, "raman_active": false, "kinetic_energy": "O 83%, Ti 16%", "motion": "stretches Ti–O"}, {"frequency_cm-1": 411, "symmetry": "Ag", "relative_intensity": null, "raman_active": true, "kinetic_energy": "O 55%, Ti 44%", "motion": "stretches Ti–O"}, {"frequency_cm-1": 422, "symmetry": "Bg", "relative_intensity": null, "raman_active": true, "kinetic_energy": "O 65%, Ti 34%"}, {"frequency_cm-1": 427, "symmetry": "Au (∥ b)", "relative_intensity": 12, "raman_active": false, "kinetic_energy": "O 94%", "motion": "stretches Ti–O"}, {"frequency_cm-1": 446, "symmetry": "Bg", "relative_intensity": null, "raman_active": true, "kinetic_energy": "O 91%"}, {"frequency_cm-1": 447, "symmetry": "Au (∥ b)", "relative_intensity": 36, "raman_active": false, "kinetic_energy": "O 85%", "motion": "stretches Ti–O"}, {"frequency_cm-1": 449, "symmetry": "Ag", "relative_intensity": null, "raman_active": true, "kinetic_energy": "O 85%", "motion": "stretches Ti–O"}, {"frequency_cm-1": 450, "symmetry": "Bu (⊥ b)", "relative_intensity": 100, "raman_active": false, "kinetic_energy": "O 63%, Ti 37%", "motion": "stretches Ti–O"}, {"frequency_cm-1": 452, "symmetry": "Ag", "relative_intensity": null, "raman_active": true, "kinetic_energy": "O 90%", "motion": "stretches Ti–O"}, {"frequency_cm-1": 466, "symmetry": "Bu (⊥ b)", "relative_intensity": 5, "raman_active": false, "kinetic_energy": "O 91%"}, {"frequency_cm-1": 466, "symmetry": "Au (∥ b)", "relative_intensity": 14, "raman_active": false, "kinetic_energy": "O 57%, Ti 41%"}, {"frequency_cm-1": 468, "symmetry": "Bg", "relative_intensity": null, "raman_active": true, "kinetic_energy": "O 89%"}, {"frequency_cm-1": 472, "symmetry": "Ag", "relative_intensity": null, "raman_active": true, "kinetic_energy": "O 70%, Ti 29%"}, {"frequency_cm-1": 484, "symmetry": "Bg", "relative_intensity": null, "raman_active": true, "kinetic_energy": "O 96%", "motion": "stretches Ti–O"}, {"frequency_cm-1": 485, "symmetry": "Ag", "relative_intensity": null, "raman_active": true, "kinetic_energy": "O 75%, Ti 24%", "motion": "stretches Ti–O"}, {"frequency_cm-1": 504, "symmetry": "Au (∥ b)", "relative_intensity": 54, "raman_active": false, "kinetic_energy": "O 88%", "motion": "stretches Ti–O"}, {"frequency_cm-1": 505, "symmetry": "Ag", "relative_intensity": null, "raman_active": true, "kinetic_energy": "O 93%", "motion": "stretches Ti–O"}, {"frequency_cm-1": 507, "symmetry": "Au (∥ b)", "relative_intensity": 3, "raman_active": false, "kinetic_energy": "O 88%", "motion": "stretches Ti–O"}, {"frequency_cm-1": 512, "symmetry": "Bu (⊥ b)", "relative_intensity": 14, "raman_active": false, "kinetic_energy": "O 91%", "motion": "stretches Ti–O"}, {"frequency_cm-1": 522, "symmetry": "Bg", "relative_intensity": null, "raman_active": true, "kinetic_energy": "O 87%", "motion": "stretches Ti–O"}, {"frequency_cm-1": 524, "symmetry": "Bu (⊥ b)", "relative_intensity": 19, "raman_active": false, "kinetic_energy": "O 91%", "motion": "stretches Ti–O"}, {"frequency_cm-1": 568, "symmetry": "Bu (⊥ b)", "relative_intensity": 50, "raman_active": false, "kinetic_energy": "O 78%, Ti 22%", "motion": "stretches Ti–O"}, {"frequency_cm-1": 579, "symmetry": "Ag", "relative_intensity": null, "raman_active": true, "kinetic_energy": "O 83%, Ti 17%", "motion": "stretches Ti–O"}, {"frequency_cm-1": 581, "symmetry": "Au (∥ b)", "relative_intensity": 11, "raman_active": false, "kinetic_energy": "O 70%, Ti 30%", "motion": "stretches Ti–O"}, {"frequency_cm-1": 581, "symmetry": "Bg", "relative_intensity": null, "raman_active": true, "kinetic_energy": "O 81%, Ti 19%", "motion": "stretches Ti–O"}, {"frequency_cm-1": 600, "symmetry": "Bg", "relative_intensity": null, "raman_active": true, "kinetic_energy": "O 89%", "motion": "stretches Ti–O"}, {"frequency_cm-1": 615, "symmetry": "Au (∥ b)", "relative_intensity": 13, "raman_active": false, "kinetic_energy": "O 93%", "motion": "stretches Ti–O"}, {"frequency_cm-1": 617, "symmetry": "Bu (⊥ b)", "relative_intensity": 8, "raman_active": false, "kinetic_energy": "O 92%", "motion": "stretches Ti–O"}, {"frequency_cm-1": 622, "symmetry": "Ag", "relative_intensity": null, "raman_active": true, "kinetic_energy": "O 81%, Ti 19%", "motion": "stretches Ti–O"}, {"frequency_cm-1": 643, "symmetry": "Bg", "relative_intensity": null, "raman_active": true, "kinetic_energy": "O 82%, Ti 18%", "motion": "stretches Ti–O"}, {"frequency_cm-1": 666, "symmetry": "Bu (⊥ b)", "relative_intensity": 59, "raman_active": false, "kinetic_energy": "O 86%", "motion": "stretches Ti–O"}, {"frequency_cm-1": 684, "symmetry": "Ag", "relative_intensity": null, "raman_active": true, "kinetic_energy": "O 87%", "motion": "stretches Ti–O"}, {"frequency_cm-1": 701, "symmetry": "Bg", "relative_intensity": null, "raman_active": true, "kinetic_energy": "O 96%", "motion": "stretches Ti–O"}, {"frequency_cm-1": 714, "symmetry": "Au (∥ b)", "relative_intensity": 9, "raman_active": false, "kinetic_energy": "O 76%, Ti 23%", "motion": "stretches Ti–O"}, {"frequency_cm-1": 730, "symmetry": "Bu (⊥ b)", "relative_intensity": 7, "raman_active": false, "kinetic_energy": "O 92%", "motion": "stretches Ti–O"}, {"frequency_cm-1": 735, "symmetry": "Ag", "relative_intensity": null, "raman_active": true, "kinetic_energy": "O 94%", "motion": "stretches Ti–O"}, {"frequency_cm-1": 740, "symmetry": "Au (∥ b)", "relative_intensity": 6, "raman_active": false, "kinetic_energy": "O 92%", "motion": "stretches Ti–O"}, {"frequency_cm-1": 751, "symmetry": "Bg", "relative_intensity": null, "raman_active": true, "kinetic_energy": "O 84%, Ti 16%", "motion": "stretches Ti–O"}, {"frequency_cm-1": 780, "symmetry": "Bu (⊥ b)", "relative_intensity": 27, "raman_active": false, "kinetic_energy": "O 87%", "motion": "stretches Ti–O"}, {"frequency_cm-1": 785, "symmetry": "Bg", "relative_intensity": null, "raman_active": true, "kinetic_energy": "O 83%, Ti 16%", "motion": "stretches Ti–O"}, {"frequency_cm-1": 821, "symmetry": "Ag", "relative_intensity": null, "raman_active": true, "kinetic_energy": "O 78%, Ti 22%", "motion": "stretches Ti–O"}, {"frequency_cm-1": 826, "symmetry": "Au (∥ b)", "relative_intensity": 2, "raman_active": false, "kinetic_energy": "O 78%, Ti 22%", "motion": "stretches Ti–O"}]}, "ground_state": {"method": "r²SCAN", "program": "dft", "energy_above_hull_meV_per_atom": 0, "magnetic_order": "antiferromagnetic", "kind_of_order_is_decided_in_this_method": false}, "notes_on_the_results": {"notes": ["Those differ slightly, which adds to the error of any difference between the runs, and can by itself fail a check.", "The field's k-mesh was a little too coarse. So HSE06's response is corrected by half of the change that PBEsol shows from that mesh to a converged one, since HSE06's electronic permittivity changed by about that share in our tests. Uncorrected, the mean electronic permittivity is 4.55. In our tests HSE06's electronic permittivity was 5% below the measured one in MnO, and 7 to 25% below PBEsol+U's in four oxides.", "The second strongest line, at 450 cm⁻¹, is 100% as strong as the strongest, so a small error could make them change places.", "The Born charges, as means over directions and each element's atoms, are 4.30 for Gd, 4.98 for Ti and −2.59 for O. A line's dipole needn't follow from the mean Born charges, since their principal values run from 3.80 to 6.30 for Ti and from −4.78 to −1.00 for O.", "The remaining notes are on the crystal's structure and ground state.", "The magnetic order is undecided, since the lowest states are too close to rank with confidence."]}, "run_times": {"this_property": ["r²SCAN finite-difference Γ-point phonons with their ground state (34 atoms, 30 k-points, spin-polarised): 42 min on 16 vCPUs (AMD EPYC).", "r²SCAN single point with Berry-phase polarisation, 52 runs (34 atoms, 5×5×5 k-mesh, spin-polarised): 5.6 to 14 min each on 16 vCPUs (AMD EPYC), summing to 7.5 h.", "HSE06 single point (34 atoms, 9 k-points, spin-polarised): 70 s on 16 vCPUs (AMD EPYC).", "HSE06 DFPT permittivity and Born charges with their ground state (34 atoms, 9 k-points, spin-polarised): 25 min on 32 vCPUs (AMD EPYC).", "PBEsol single point (34 atoms, 30 k-points, spin-polarised): 83 s on 4 vCPUs (AMD EPYC).", "PBEsol single point (34 atoms, 120 k-points, spin-polarised): 55 s on 16 vCPUs (AMD EPYC).", "PBEsol single point with band energies, 2 runs (34 atoms, 120 k-points, spin-polarised): 66 s (bands at 15 k-points) and 97 s (bands at 62 k-points) on 16 vCPUs (AMD EPYC).", "PBEsol DFPT permittivity and Born charges with their ground state (34 atoms, 9 k-points, spin-polarised): 2.8 min on 16 vCPUs (AMD EPYC).", "PBEsol DFPT permittivity and Born charges with their ground state (34 atoms, 30 k-points, further k-points of its own for the field's response, spin-polarised): 2.5 min on 16 vCPUs (AMD EPYC).", "Together these used 147 vCPU-hours."]}}